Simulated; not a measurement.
{"formula": "Fe5Pt", "space_group": "Cmmm", "property": "electric field gradients and quadrupole couplings", "method": {"name": "r²SCAN", "program": "dft", "known_error": "These runs use the DFT code's usual PAW data, as the ground state did."}, "notes": ["The gradients are for atoms at rest. Vzz is the tensor's principal value of largest size. A site's number counts its element's sites in the structure's order.", "Spin–orbit coupling is left out, which can move the gradients at and beside Pt. In our tests it moved some heavy elements' by next to nothing, and Bi's in Bi₂Se₃ by over half.", "We haven't compared a gradient at Pt with measurement, so the known error doesn't cover it.", "The gradients are those of the magnetic state, whose order, uneven filling of the orbitals or slight distortion can give a site a gradient or an asymmetry that the structure's symmetry forbids. Where it makes a site's atoms differ, the largest is given.", "The remaining notes are on the crystal's structure and ground state.", "r²SCAN can give a metal moments that are too large, or that the real one lacks, and can choose the wrong order."], "caution": "Some of these results are doubtful; see the notes after them.", "structure": {"cell": {"a": 4.123, "b": 8.865, "c": 4.116}, "sites": [["Fe", "2a", 0, 0, 0], ["Fe", "4i", 0, 0.3279, 0], ["Fe", "4j", 0, 0.17, 0.5], ["Pt", "2c", 0.5, 0, 0.5]], "relaxed_in": "r²SCAN", "starting_structure": "a calculated one from the Alexandria database"}, "values": {"sites": {"Fe1": {"Vzz_1e21_V_per_m2": -1.87, "asymmetry": 0.18}, "Fe2": {"Vzz_1e21_V_per_m2": -0.43, "asymmetry": 0.74}, "Fe3": {"Vzz_1e21_V_per_m2": -1.08, "asymmetry": 0.92}, "Pt": {"Vzz_1e21_V_per_m2": 3.39, "asymmetry": 0.21, "Vzz_axis": "along b"}}}, "ground_state": {"method": "r²SCAN", "program": "dft", "energy_above_hull_meV_per_atom": 0, "magnetic_order": "ferromagnetic"}, "notes_on_the_results": {"notes": ["By Löwdin's projections in the DFT code, Pt's d orbitals hold 8.99 electrons, and dxy + dx²−y² − (dxz + dyz)/2 − dz² is +0.03, with z along the axis of Vzz. These counts move charge from anions to cations, so they compare only between sites with like neighbours, and to about 0.03 electron. A positive imbalance makes Vzz more positive, but uneven p orbitals, which aren't counted, often outweigh it.", "The gradient at Pt is what is left of large parts that cancel.", "At Fe1, Fe2 and Fe3, a coarser mesh of k-points may change the gradient by up to a quarter, or by 0.04 × 10²¹ V/m² where it is small.", "Where the asymmetry is near 1, Vzz's sign and axis say little."]}, "run_times": {"this_property": ["r²SCAN single point with electric field gradients (6 atoms, 5,400 k-points, spin-polarised): 89 s on 16 vCPUs (Intel Xeon).", "r²SCAN single point with electric field gradients on a coarser k-mesh as a check (6 atoms, 2,352 k-points, spin-polarised): 2.4 min on 4 vCPUs (Intel Xeon).", "r²SCAN single point (6 atoms, 1,152 k-points, spin-polarised): 81 s on 4 vCPUs (AMD EPYC).", "Together these used 39 vCPU-minutes."]}}